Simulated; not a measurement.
{"formula": "Sc4Ru2CuGa", "space_group": "R-3m", "property": "Bader charges", "method": {"name": "r²SCAN, with Bader's analysis of the density", "program": "our DFT code", "known_error": "In our tests on over 100 crystals, our DFT code's and VASP's mean charges of an element differed by 0.01 e in the median, and by about 0.3 e at most, in perchlorates, where our DFT code's match a calculation with all the electrons."}, "notes": ["A Bader charge is not an oxidation state: in a salt it's usually smaller, and in an alloy it also counts how the atoms share the space.", "Our own script averages the atoms' charges, and gives any maximum of the density on a bond between two like atoms of a non-metal or metalloid to those atoms.", "Electrons between the atoms, as in an electride, count as an atom's unless the density has a maximum there."], "values": {"mean_charges_e": {"Sc": 1.5, "Ru": -1.9, "Cu": -1.08, "Ga": -1.1}, "mean_basin_volumes_Å3": {"Sc": 10.7, "Ru": 26.2, "Cu": 19.1, "Ga": 21.4}}, "structure": {"cell": {"a": 4.578, "c": 22.439}, "sites": [["Sc", "6c", 0, 0, 0.1224], ["Sc", "6c", 0, 0, 0.3727], ["Ru", "6c", 0, 0, 0.2489], ["Cu", "3a", 0, 0, 0], ["Ga", "3b", 0, 0, 0.5]], "relaxed_in": "r²SCAN", "starting_structure": "a calculated one from the Alexandria database"}, "ground_state": {"method": "r²SCAN", "program": "our DFT code", "energy_above_hull_meV_per_atom": 46, "magnetic_order": "none"}, "run_times": {"this_property": ["Our DFT code, r²SCAN single point with Bader charges (8 atoms, 864 k-points): 19 s on 4 vCPUs (AMD EPYC)."]}}